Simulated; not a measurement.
{"formula": "Tl2InPuBr8", "space_group": "P2/m", "property": "effective masses", "method": {"name": "r²SCAN+rVV10 without spin–orbit coupling or phonons, as the bare bands' conductivity masses, averaged over each edge's carriers at 300 K", "program": "The DFT code and BoltzTraP2 26.3.1"}, "notes": ["A carrier's mass is the harmonic mean over directions.", "The distance to the next band is the least at one k-point, among the states within 0.1 eV of the edge.", "A density-of-states mass is that of one band with both spins which would hold as many carriers.", "The moments are held in their order, which a real crystal may have lost at 300 K. Another order, even of nearly the same energy, can halve or double a heavy mass.", "Values are capped at 50 mₑ. A heavier mass is only rough, and the interpolation's noise can make it far too light.", "In reality an actinide's 5f bands are much changed by spin–orbit coupling and by correlation, which are left out, so the figures for any edge that is made of them are only a rough guide.", "Coordinates of k are in the reciprocal axes of the conventional cell.", "The remaining notes are on the crystal's structure and ground state.", "A partly filled 5f shell has several states in r²SCAN, and a calculation can end in one that is up to 0.1 eV per atom above the lowest, with another gap and another ranking of the magnetic orders.", "r²SCAN puts the filled 5f levels of plutonium too high and the empty ones too low, so the real gap may be much wider than r²SCAN's, as it was by 1.5 to 2 eV in our tests of three dioxides.", "With spin–orbit coupling a gap in r²SCAN+rVV10 is usually too narrow, so it needn't be nearer the real one than the gap without.", "r²SCAN+rVV10 can choose the wrong magnetic order, or give one to a crystal that really has none."], "caution": "Some of these results are doubtful; see the notes after them.", "structure": {"cell": {"a": 6.692, "b": 8.453, "c": 7.525, "beta": 90.57}, "sites": [["Tl", "2i", 0, 0.2369, 0], ["In", "1g", 0.5, 0, 0.5], ["Pu", "1h", 0.5, 0.5, 0.5], ["Br", "2m", 0.3176, 0, 0.198], ["Br", "2n", 0.2793, 0.5, 0.1766], ["Br", "4o", 0.252, 0.2388, 0.6225]], "relaxed_in": "r²SCAN+rVV10", "starting_structure": "a calculated one from the Alexandria database"}, "values": {"electron_mass_mₑ": 22, "electron_masses_by_direction_mₑ": {"along [10−1]": 13, "along b": 22, "at 7° from [101]": "over 50"}, "electron_density_of_states_mass_mₑ": 7.3, "effective_density_of_conduction_states_at_300_K_per_cm3": 4.9e+20, "conduction_bottom_at": "zone-boundary point k = (0.5, 0, −0.5)", "distance_to_the_next_conduction_band_of_its_spin_eV": 0.09, "distance_to_the_conduction_bottom_of_the_other_spin_eV": 0.42, "hole_mass_mₑ": "over 50", "hole_masses_by_direction_mₑ": {"at 22° from a": "over 50", "at 20° from [101]": "over 50", "along b": "over 50"}, "hole_density_of_states_mass_mₑ": 18, "effective_density_of_valence_states_at_300_K_per_cm3": 1.9e+21, "valence_top_at": "zone-boundary point k = (0, 0.5, 0.5)", "distance_to_the_next_valence_band_of_its_spin_eV": 0.05, "distance_to_the_valence_top_of_the_other_spin_eV": 0.79}, "ground_state": {"method": "r²SCAN+rVV10", "program": "dft", "energy_above_hull_meV_per_atom": 94, "magnetic_order": "ferromagnetic", "kind_of_order_is_decided_in_this_method": false}, "notes_on_the_results": {"notes": ["Electrons, whose edge lies at the zone-boundary point k = (0.5, 0, −0.5): 12.6 mₑ along [10−1], 22.2 along b and 100 at 7° from [101], with a harmonic mean of 22.4. Their density-of-states mass, that of one band with both spins which would hold as many carriers as all their valleys do, is 7.27 mₑ. At the edge's own wavevector, the next band of its spin lies 0.19 eV higher. Among the states within 0.1 eV of the edge, that vertical distance falls to about 0.09 eV. The other spin's edge lies about 0.42 eV higher.", "Holes, whose edge lies at the zone-boundary point k = (0, 0.5, 0.5): 340 mₑ at 22° from a, 580 at 20° from [101] and 1700 along b, with a harmonic mean of 570. Their density-of-states mass, that of one band with both spins which would hold as many carriers as all their valleys do, is 17.8 mₑ. At the edge's own wavevector, the next band of its spin lies 0.13 eV lower. Among the states within 0.1 eV of the edge, that vertical distance falls to about 0.05 eV. The other spin's edge lies about 0.79 eV lower.", "HSE06 puts the valence top at Γ, so the holes' masses may differ from these.", "The gap of these bands, 1.05 eV, is well under HSE06's, 2.60, so their edges may be other states than the real ones, or have other shapes.", "The remaining notes are on the crystal's structure and ground state.", "The ground state's moments on plutonium are the spins alone, without the orbital moments that spin–orbit coupling brings. The real moments on plutonium, and their order, may be quite different, or they may vanish.", "The magnetic order is undecided, since the lowest states are too close to rank with confidence."], "on_the_method": {"known_error": "We have no test on magnets or on bands as narrow as its electrons' and holes', whose masses depend strongly on the functional, and whose real carriers often hop as small polarons."}}, "run_times": {"this_property": ["r²SCAN+rVV10 single point with band energies, 5 runs (12 atoms, 108 k-points, spin-polarised): from 47 s (bands at 5 k-points) to 2.5 min (bands at 320 k-points) on 16 vCPUs (Intel Xeon), summing to 8.2 min.", "BoltzTraP2, band interpolation and Boltzmann transport (12 atoms, 8 bands, 184 irreducible k-points): 3 s on 4 vCPUs (AMD EPYC).", "Together these used 2.2 vCPU-hours."]}}